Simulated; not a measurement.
{"formula": "CuNi(CN)4", "space_group": "Cmcm", "property": "refractive index and optical absorption", "method": {"name": "r²SCAN+rVV10 by independent particles, moved to HSE06's gap, without excitons, local fields, phonons or spin–orbit coupling", "program": "dft", "known_error": "We have no test on magnets, and in our tests on 54 other crystals with direct gaps over 1.2 eV, it missed the refractive index measured below the gap by 3% on average."}, "notes": ["The onsets share the error of HSE06's gap. In our tests on 44 magnetic insulators of 3d metals, HSE06 missed the measured gap, mostly an edge of absorption, by 0.7 eV on average, and was usually too wide.", "The remaining notes are on the crystal's structure and ground state.", "Without a U, the gap in r²SCAN+rVV10 of a compound with moments on an open d shell can be several times too narrow.", "r²SCAN+rVV10 can choose the wrong magnetic order, or give one to a crystal that really has none."], "caution": "Some of these results are doubtful; see the notes after them.", "values": {"refractive_index_at_long_wavelengths": 1.77, "electronic_permittivity": 3.13, "refractive_index_at_589_nm": 1.8, "refractive_index_at_589_nm_by_polarisation": {"along a": 1.91, "along b": 1.91, "along c": 1.56}, "birefringence_at_long_wavelengths": 0.335, "birefringence_at_589_nm": 0.354, "abbe_number": 34, "onset_of_direct_absorption_at_1_per_μm_eV": 3.86, "onset_above_band_gap_eV": 0.03, "onset_of_direct_absorption_at_10_per_μm_eV": 4.9, "direct_absorption_at_589_nm_per_μm": 0, "efficiency_of_an_ideal_solar_cell_0.5_μm_thick_by_direct_absorption_percent": 0.1}, "structure": {"cell": {"a": 9.813, "b": 9.863, "c": 5.981}, "sites": [["Cu", "4c", 0, 0.1126, 0.25], ["Ni", "4c", 0, 0.612, 0.25], ["C", "4c", 0, 0.4266, 0.25], ["C", "4c", 0, 0.7977, 0.25], ["C", "8g", 0.1867, 0.6124, 0.25], ["N", "4c", 0, 0.3091, 0.25], ["N", "4c", 0, 0.9154, 0.25], ["N", "8g", 0.1954, 0.1127, 0.25]], "relaxed_in": "r²SCAN+rVV10", "starting_structure": "a calculated one from the Materials Cloud three-dimensional crystals database, as copied in the data set Massive Atomic Diversity"}, "ground_state": {"method": "r²SCAN+rVV10", "program": "dft", "energy_above_hull_meV_per_atom": 406, "magnetic_order": "antiferromagnetic"}, "notes_on_the_results": {"notes": ["Every transition is moved up by 2.65 eV, which makes the least direct gap 3.86 eV, as in HSE06. The band gap in HSE06 is 3.83 eV, and without phonons nothing is absorbed between the two.", "The transition across r²SCAN+rVV10's least direct gap is weak: its Kane energy 2|p|²/m is 0.01 eV, as a mean over polarisations (0.02 along a, 0.02 along b and 0.01 along c). Several states lie at each end, and the Kane energy is summed over those at one end. The first transition at that point whose mean Kane energy is 1 eV or more lies 2.67 eV higher.", "The polarisations' onsets lie close together: their spread, from where one reaches 1 per μm to where all do, is 0.02 eV.", "Up to 11 eV, the mean ε₂, smoothed, has 5 peaks, of which the lowest in energy and the most prominent are 0.48 at 4.0 eV, 2.5 at 7.2 eV, 3.1 at 8.4 eV and 7.9 at 10.1 eV.", "The shift exceeds the gap that it corrects, so the strength of the absorption near the edge is uncertain. Where that absorption is strong, the index is uncertain too, even at long wavelengths. In a magnet one shift for all transitions is crude, and those within an ion's own shell, which colour many such crystals, are missing. Local fields would lower the index and the absorption most for light polarised perpendicular to its layers. In our tests on four layered semiconductors, that index less the one within the layers was 0.2 to 0.6 too high, so a large birefringence may be half the real one, and a small one many times too small or of the wrong sign.", "The order of its spins splits polarisations that the given structure makes alike, so the spread of the onsets is unsure, and the birefringence may owe something to that order."]}, "run_times": {"this_property": ["HSE06 single point with band energies (40 atoms, 18 k-points, bands at 8 k-points, spin-polarised): 1.8 min on 32 vCPUs (AMD EPYC).", "r²SCAN+rVV10 single point with independent-particle optics, 2 runs (40 atoms, 64 k-points, spin-polarised): 1.8 min (1 k-point for the optics, 72 empty bands) and 39 min (142 empty bands) on 16 vCPUs (AMD EPYC).", "Together these used 12 vCPU-hours."]}}